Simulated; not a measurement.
{"formula": "Tl2Hg(SeO3)2", "space_group": "R-3m", "property": "refractive index and optical absorption", "method": {"name": "r²SCAN by independent particles, moved to HSE06's gap, without excitons, local fields, phonons or spin–orbit coupling", "program": "dft", "known_error": "In our tests on 54 crystals with direct gaps over 1.2 eV, it missed the refractive index measured below the gap by 3% on average, while Abbe numbers were about a quarter too high, and absorption near the edge was often only half the measured."}, "notes": ["If p, d or f levels of Tl and Hg form a band edge, spin–orbit coupling mixes them, which can brighten a weak or forbidden transition, though not one that parity forbids, and can shrink the spread between polarisations.", "The onsets share the error of HSE06's gap. In our tests on 150 semiconductors to which it gave 1 to 4 eV, HSE06 missed the measured gap by 0.3 eV on average, and was up to about 1 eV too narrow in ionic ones.", "The remaining notes are on the crystal's structure and ground state.", "The gap in r²SCAN is typically 20 to 30% too narrow, by our tests."], "structure": {"cell": {"a": 5.8, "c": 19.728}, "sites": [["Tl", "6c", 0, 0, 0.1948], ["Hg", "3a", 0, 0, 0], ["Se", "6c", 0, 0, 0.3761], ["O", "18h", 0.1534, 0.8466, 0.587]], "relaxed_in": "r²SCAN", "starting_structure": "a calculated one, made by putting other elements into a structure from the Materials Project or the Crystallography Open Database and relaxing it with the learned potential PET-OMat"}, "values": {"refractive_index_at_long_wavelengths": 2.1, "electronic_permittivity": 4.43, "refractive_index_at_589_nm": 2.18, "refractive_index_at_589_nm_by_polarisation": {"across c": 2.2, "along c": 2.12}, "birefringence_at_long_wavelengths": 0.083, "birefringence_at_589_nm": 0.081, "abbe_number": 21, "onset_of_direct_absorption_at_1_per_μm_eV": 3.5, "onset_above_band_gap_eV": 0.21, "onset_of_direct_absorption_at_10_per_μm_eV": 4.5, "direct_absorption_at_589_nm_per_μm": 0, "efficiency_of_an_ideal_solar_cell_0.5_μm_thick_by_direct_absorption_percent": 1.2}, "ground_state": {"method": "r²SCAN", "program": "dft", "energy_above_hull_meV_per_atom": 7, "magnetic_order": "none"}, "notes_on_the_results": {"notes": ["Every transition is moved up by 0.83 eV, which makes the least direct gap 3.37 eV, as in HSE06. The band gap in HSE06 is 3.30 eV, and without phonons nothing is absorbed between the two.", "The transition across r²SCAN's least direct gap, at Γ, is forbidden or nearly so: its Kane energy 2|p|²/m is under 0.01 eV. The first transition at that point whose mean Kane energy is 1 eV or more lies 1.39 eV higher.", "Some polarisation reaches 1 per μm at 3.41 eV, and at 3.78 eV all of them do, a spread of 0.37 eV. By axis, it is first reached at 3.78 eV across c and 3.41 eV along c.", "Up to 10 eV, the mean ε₂, smoothed by 0.1 eV, has peaks of 6.4 at 5.5 eV, 6.9 at 6.3 eV, 5.0 at 7.8 eV and 4.4 at 9.5 eV."]}, "run_times": {"this_property": ["HSE06 single point with band energies (11 atoms, 4×4×4 k-mesh, bands at 1 k-point): 15 s on 16 vCPUs (AMD EPYC).", "r²SCAN single point with independent-particle optics (11 atoms, 108 k-points, 96 bands, k·p interpolation between the k-points): 32 s on 4 vCPUs (AMD EPYC).", "r²SCAN single point with independent-particle optics (11 atoms, 108 k-points, 1 k-point for the optics, 20 empty bands): 9 s on 4 vCPUs (AMD EPYC).", "Together these used 6.7 vCPU-minutes."]}}